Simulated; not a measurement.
{"formula": "PrVO3", "space_group": "P2_1/c", "property": "relaxed structure and formation energy", "method": {"name": "r²SCAN+U (U = 1 eV on V)", "program": "our DFT code", "known_error": "On oxides and halides with a U in our tests, it missed measured formation enthalpies by 0.03 eV per atom and volumes by 1% on average. Its competing phases and elements may have used any of our builds. Put on one zero, their energies agreed within 0.13 meV per atom in nine of ten, but about one magnetic run in fifty ended in another state."}, "notes": ["A learned potential took the relaxation's first steps, and DFT finished it. No distortion of lower symmetry was looked for, except any that an order of spins or orbitals brings, so the crystal may be unstable against one.", "The hull is built from a list of measured and predicted phases of these elements, in the same method. Most of those were relaxed by a learned potential and then loosely by DFT, which in a few left the potential's cell as it was.", "The energies of the metals with a U, and of O₂, F₂ and Cl₂, each have a shift that is fitted to measured formation enthalpies.", "A label such as V1 counts that element's sites, in the structure's order.", "The formation energy is relative to double hcp Pr, V's fitted energy and O₂'s fitted energy.", "Pr is calculated as trivalent, with its 4f electrons held in the core, so their moment and levels are left out. Its PAW file is pslibrary's, regenerated with an added f projector that was set by agreement with VASP.", "Holding 4f in the core leaves false steps in formation energy from one lanthanide to the next. In our tests against measurement, and relative to La₂O₃, the sesquioxides in plain r²SCAN are bound too weakly by 0.4 eV for each Pr, 0.25 for Nd and 0.1 for Sm, and too strongly by up to 0.1 for Tb to Er and 0.2 for Tm. Gd's and Lu's, with 4f in the valence, are 0.15 and 0.2 too weak on that scale. The steps are smaller in alloys. The energy above the hull mostly cancels these steps. A frozen 4f shell overstates the lanthanides' contraction. In our r²SCAN tests against measured cells, insulators' volumes were typically 2% too large with Pr or Nd and 1 to 2% too small with Dy to Tm, against 0.5% too large with Y, La or Lu. Pr's filled 4f level can really lie above the anions' bands, and narrow the gap greatly. Pr₂O₃'s measured optical gap is 3.9 eV (quoted by Boust et al., arXiv:2110.00400), while in our test HSE06 gave 5.3 with Pr's 4f shell frozen.", "Its gap is called direct or indirect in the zone of the magnetic cell, which is twice as large as the crystal's primitive cell and folds its bands.", "In our tests on oxides, the gap in r²SCAN with a U missed measured ones by 0.5 eV on average, and was about as often too wide as too narrow.", "r²SCAN+U can choose the wrong magnetic order, or give one to a crystal that really has none.", "With a U, an order of the d orbitals can distort a crystal far more than it really does."], "caution": "Some of these results are doubtful; see the notes after them.", "structure": {"cell": {"a": 5.49, "b": 5.575, "c": 9.539, "beta": 124.44}, "sites": [["Pr", "4e", 0.238, 0.0445, 0.7487], ["V", "2a", 0, 0, 0], ["V", "2d", 0.5, 0, 0.5], ["O", "4e", 0.1603, 0.2155, 0.455], ["O", "4e", 0.2483, 0.7122, 0.4587], ["O", "4e", 0.336, 0.0194, 0.2543]], "relaxed_in": "r²SCAN+U (U = 1 eV on V)", "before_relaxation": {"source": "a calculated one from the Materials Project", "space_group": "Pnma", "cell": {"a": 5.499, "b": 7.946, "c": 5.484}, "sites": [["Pr", "4c", 0.0405, 0.25, 0.4933], ["V", "4a", 0, 0, 0], ["O", "4c", 0.48, 0.25, 0.5813], ["O", "8d", 0.2122, 0.5439, 0.7122]]}}, "values": {"formation_energy_eV_per_atom": -3.193, "energy_above_hull_meV_per_atom": 0, "band_gap_eV": 1.35, "gap_is_direct": false, "least_direct_gap_eV": 1.38, "density_g_per_cm3": 6.62, "volume_Å3_per_atom": 12.04, "magnetic_order_without_4f_moments": "antiferromagnetic", "kind_of_order_is_decided_in_this_method": true, "net_moment_without_4f_moments_μB_per_formula_unit": 0.0, "dimensions_of_bonding": 3, "is_polar": false, "nearest_neighbours_Å": {"V–O": 1.98, "Pr–O": 2.38}, "neighbours": {"Pr": "8 O at 2.38 to 2.78 Å [2 more O at 3.16 to 3.19 Å]", "V1": "6 O (2 at 1.98, 2 at 2.00 and 2 at 2.06 Å) [VO₆ octahedron]", "V2": "6 O (2 at 1.98, 2 at 2.01 and 2 at 2.05 Å) [VO₆ octahedron]", "O1": "2 V at 1.98 and 2.05 Å (153° apart) and 3 Pr (1 at 2.42, 1 at 2.61 and 1 at 2.75 Å)", "O2": "2 V at 2.00 and 2.01 Å (155° apart) and 3 Pr (1 at 2.44, 1 at 2.63 and 1 at 2.78 Å)", "O3": "2 V at 1.98 and 2.06 Å (154° apart) and 2 Pr at 2.38 and 2.48 Å"}, "shortest_distances_of_other_pairs_Å": {"Pr–V": 3.21, "Pr–Pr": 3.83, "V–V": 3.91}, "lowest_mixture_of_other_formulas": [{"formula": "PrV2O5", "space_group": "P2_1/c", "share_of_atoms": 0.436, "formation_energy_eV_per_atom": -2.972, "structure_is_by_analogy": true}, {"formula": "Pr2O3", "space_group": "Ia-3", "share_of_atoms": 0.364, "formation_energy_eV_per_atom": -3.637, "structure_is_from": "the Materials Project"}, {"formula": "V5O6", "space_group": "P-1", "share_of_atoms": 0.2, "formation_energy_eV_per_atom": -2.315, "structure_is_from": "our own calculations"}], "energy_above_that_mixture_meV_per_atom": -111}, "measured": ["The measured magnetic order of its V atoms is antiferromagnetic, in a C-type pattern, with canted moments, on a bulk sample, at low temperature (quoted by Kumar et al., arXiv:1903.04791, 2019).", "The measured Néel temperature of its V atoms is about 130 K, on a bulk sample (quoted by Kumar et al., arXiv:1903.04791, 2019).", "A real order can be non-collinear, or repeat over a longer distance than any of the few arrangements that are calculated.", "Measured on PrVO3 (perovskite, Pnma): density 6.759 g/cm³ (from unit-cell volume).", "Measured on PrVO3 (Pm-3m): volume 11.77 Å³/atom (diffraction)."], "notes_on_the_results": {"notes": ["The crystal's relaxation began in space group Pnma with 20 atoms in the primitive cell, and didn't keep that symmetry.", "Through its 8 O, Pr shares faces with 2 V, edges with 4 Pr and 4 V, and corners with 6 Pr and 2 V. Through its 6 O, each V shares faces with 2 Pr, edges with 4 Pr, and corners with 2 Pr and 6 V (V–O–V 153 to 155°).", "Another structure of this formula, one from the Materials Project in space group Pnma, is level with the crystal, and has nearly the same volume.", "Occupations of the d shells' natural orbitals, out of 1 for each spin, with U = 1 eV on V: V2, majority 0.98, 0.96, 0.28, 0.22, 0.17 and minority 0.23, 0.20, 0.11, 0.09, 0.08; V1, majority 0.97 × 2, 0.27, 0.22, 0.16 and minority 0.23, 0.20, 0.12, 0.09, 0.08.", "The electrons with a U may settle in several states, and this is the lowest that a search found in this cell. The orbitals with a U have less symmetry than the starting structure, and the atoms were free to follow."]}, "run_times": {"relaxation_and_ground_state": ["The learned potential PET-OMat, first guess at the structure, which DFT may not use (20 atoms): 10 s on 4 vCPUs (AMD EPYC).", "Our DFT code, r²SCAN+U single point, 13 runs: from 17 s (20 atoms, 36 k-points, light settings) to 71 s (40 atoms, 12 k-points, spin-polarised, light settings) on 4 vCPUs, summing to 7.9 min.", "Our DFT code, r²SCAN+U single point, 19 runs (spin-polarised): from 10 s (20 atoms, 36 k-points, light settings) to 67 s (40 atoms, 75 k-points) on 16 vCPUs (AMD EPYC), summing to 11 min.", "Our DFT code, r²SCAN+U search for the lowest filling of the orbitals, 3 runs (spin-polarised, light settings): from 61 s (40 atoms, 9 k-points) to 10 min (20 atoms, 18 k-points) on 4 vCPUs (AMD EPYC), summing to 14 min.", "Our DFT code, r²SCAN+U relaxation, 7 runs (spin-polarised): from 18 s (20 atoms, 36 k-points, 5 steps) to 93 s (20 atoms, 36 k-points, 18 steps) on 16 vCPUs (AMD EPYC), summing to 6.0 min.", "Our DFT code, r²SCAN+U single point with band energies, 3 runs (40 atoms, 75 k-points, spin-polarised): from 67 s (bands at 17 k-points) to 2.2 min (bands at 80 k-points) on 16 vCPUs (AMD EPYC), summing to 5.3 min.", "Together these used 7.4 vCPU-hours."]}}